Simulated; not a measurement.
{"formula": "Sr3SiP4", "space_group": "Pnma", "property": "relaxed structure and formation energy", "method": {"name": "r²SCAN", "program": "dft", "known_error": "On compounds other than oxides and halides in our tests, it missed measured formation enthalpies by 0.06 eV per atom and volumes by 1.6% on average. Its competing phases and elements may have used any of our builds. Put on one zero, their energies agreed within 0.13 meV per atom in nine of ten, but about one magnetic run in fifty ended in another state."}, "notes": ["A learned potential took the relaxation's first steps, and DFT finished it. No distortion of lower symmetry was looked for, except any that an order of spins or orbitals brings, so the crystal may be unstable against one.", "The hull is built from a list of measured and predicted phases of these elements, in the same method. Most of those were relaxed by a learned potential and then loosely by DFT, which in a few left the potential's cell as it was.", "A label such as Sr1 counts that element's sites, in the structure's order.", "The formation energy is relative to fcc Sr (ferromagnetic in r²SCAN, unlike the real metal; the moments lower that metal by about 8 meV per Sr atom), diamond Si and black P (measured enthalpies usually start from red P or else from white P, which lies higher).", "Our list of phases has no other structure of this formula, so none was compared.", "The gap in r²SCAN is typically 20 to 30% too narrow, by our tests."], "structure": {"cell": {"a": 8.101, "b": 10.204, "c": 9.522}, "sites": [["Sr", "4c", 0.1668, 0.25, 0.0823], ["Sr", "8d", 0.0408, 0.5482, 0.3106], ["Si", "4c", 0.2705, 0.25, 0.5473], ["P", "4c", 0.0496, 0.25, 0.4073], ["P", "4c", 0.2065, 0.25, 0.7695], ["P", "8d", 0.1247, 0.5461, 0.9676]], "relaxed_in": "r²SCAN", "before_relaxation": {"source": "a calculated one from the Alexandria database", "space_group": "Pnma", "cell": {"a": 8.128, "b": 10.214, "c": 9.542}, "sites": [["Sr", "4c", 0.167, 0.25, 0.0834], ["Sr", "8d", 0.0409, 0.5484, 0.3107], ["Si", "4c", 0.271, 0.25, 0.548], ["P", "4c", 0.0498, 0.25, 0.4073], ["P", "4c", 0.2055, 0.25, 0.7712], ["P", "8d", 0.1249, 0.5458, 0.9671]]}}, "values": {"formation_energy_eV_per_atom": -1.026, "energy_above_hull_meV_per_atom": 60, "cohesive_energy_eV_per_atom": 3.98, "band_gap_eV": 1.58, "gap_is_direct": false, "least_direct_gap_eV": 1.61, "density_g_per_cm3": 3.5, "volume_Å3_per_atom": 24.6, "magnetic_order": "none", "dimensions_of_bonding": 3, "is_polar": false, "nearest_neighbours_Å": {"Si–P": 2.18, "P–P": 2.31, "Sr–P": 2.93}, "neighbours": {"Sr1": "7 P at 3.00 to 3.24 Å", "Sr2": "7 P at 2.93 to 3.46 Å [1 more P at 3.98 Å]", "Si": "4 P (1 at 2.18, 1 at 2.23 and 2 at 2.37 Å) [SiP₄, with angles of 95, 113 and 123°]", "P1": "1 Si at 2.23 Å and 6 Sr at 3.10 to 3.46 Å", "P2": "1 Si at 2.18 Å and 5 Sr (2 at 2.93, 2 at 2.97 and 1 at 3.00 Å)", "P3": "1 P at 2.31 Å, 1 Si at 2.37 Å (P–P–Si 126°) and 5 Sr at 3.12 to 3.34 Å"}, "shortest_distances_of_other_pairs_Å": {"Sr–Si": 3.44, "Sr–Sr": 3.8}, "lowest_mixture_of_other_formulas": [{"formula": "Sr3Si2P4", "space_group": "C2/c", "share_of_atoms": 0.375, "formation_energy_eV_per_atom": -1.038, "structure_is_by_analogy": true}, {"formula": "Sr4SiP4", "space_group": "P-43n", "share_of_atoms": 0.375, "formation_energy_eV_per_atom": -1.222, "structure_is_from": "the Materials Project"}, {"formula": "SrP2", "space_group": "P2_1/c", "share_of_atoms": 0.25, "formation_energy_eV_per_atom": -0.955, "structure_is_from": "the Materials Project"}], "energy_above_that_mixture_meV_per_atom": 60}, "notes_on_the_results": {"notes": ["Through its 7 P, Sr1 shares faces with 6 Sr, edges with 2 Sr and 1 Si, and corners with 8 Sr and 5 Si. Through its 7 P, Sr2 shares faces with 4 Sr, edges with 4 Sr and 3 Si, and corners with 10 Sr and 1 Si. Through its 4 P, Si shares edges with 7 Sr, and corners with 7 Sr.", "No moments survive from a start with parallel spins.", "The band gap is indirect, from a point near k = (0.27, 0, 0) to a point near k = (0, 0.22, 0.36). The least direct gap lies at Γ. Here k is in the reciprocal axes of the conventional cell."]}, "run_times": {"relaxation_and_ground_state": ["The learned potential PET-MAD, first guess at the structure, which DFT may not use (32 atoms): 15 s on 4 vCPUs (AMD EPYC).", "r²SCAN single point, 2 runs (32 atoms): 14 s (3×3×3 k-mesh, spin-polarised) and 18 s (54 k-points) on 16 vCPUs (AMD EPYC).", "r²SCAN relaxation (32 atoms, 3×3×3 k-mesh, 8 steps): 19 s on 16 vCPUs (AMD EPYC).", "r²SCAN single point with band energies, 3 runs (32 atoms, 3×3×3 k-mesh): from 12 s (bands at 10 k-points) to 26 s (bands at 48 k-points) on 16 vCPUs, summing to 61 s.", "Together these used 31 vCPU-minutes."]}}